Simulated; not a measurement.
{"formula": "TiV5", "space_group": "P-1", "property": "plasma frequency and Fermi velocity", "method": {"name": "r²SCAN", "program": "The DFT code and BoltzTraP2 26.3.1", "known_error": "In our tests on 28 metals, its plasma frequencies missed the measured ones by 13% in the median and were mostly too high, most of all in the magnets Fe and FeSn, at 1.7 and 2.6 times the measured."}, "notes": ["The sums over the Fermi surface are at 300 K, without spin–orbit coupling. The plasma frequency is Drude's, unscreened. All electrons are taken to have one mean free path λ, which isn't calculated. Correlations that make electrons heavier are left out.", "These are the figures of the magnetic order that is given, and can change much with that order."], "caution": "Some of these results are doubtful; see the notes after them.", "values": {"plasma_frequency_eV": 3.83, "rms_fermi_velocity_1e5_m_per_s": 2.77, "resistivity_times_mean_free_path_1e-16_ohm_m2": 10.0, "lowest_plasma_frequency_eV": 3.77, "highest_plasma_frequency_eV": 3.95, "resistivity_times_mean_free_path_along_best_axis_1e-16_ohm_m2": 9.21, "resistivity_times_mean_free_path_along_worst_axis_1e-16_ohm_m2": 10.7}, "structure": {"cell": {"a": 4.079, "b": 4.774, "c": 5.087, "alpha": 67.21, "beta": 69.14, "gamma": 72.86}, "sites": [["Ti", "1a", 0, 0, 0], ["V", "1g", 0, 0.5, 0.5], ["V", "2i", 0.3393, 0.3549, 0.9998], ["V", "2i", 0.3391, 0.8348, 0.4917]], "relaxed_in": "r²SCAN", "starting_structure": "a calculated one from the Alexandria database"}, "ground_state": {"method": "r²SCAN", "program": "dft", "energy_above_hull_meV_per_atom": 38, "magnetic_order": "antiferromagnetic"}, "notes_on_the_results": {"notes": ["The plasma frequency is 3.95 eV at 12° from [101], 3.78 at 9° from [10−1] and 3.77 at 11° from the normal to the ac plane, with a root mean square of 3.83. On their own k-mesh, these sums have 1.03 states per eV and atom at the Fermi level.", "The resistivity times λ is 9.21 × 10⁻¹⁶ Ω m² at 20° from a, 10.3 at 10° from [1−1−1] and 10.7 at 15° from [01−1], with a harmonic mean of 10.0.", "A check of the slopes at some points suggests that the interpolation makes the plasma frequency about 5% too low.", "The remaining notes are on the crystal's structure and ground state.", "DFT often gives a metal weak moments that the real one lacks, so this one's may not be real."]}, "run_times": {"this_property": ["r²SCAN single point with band energies, 44 runs (12 atoms, 540 k-points, spin-polarised): from 48 s (bands at 571 k-points) to 83 s (bands at 590 k-points) on 16 vCPUs (AMD EPYC), summing to 48 min.", "BoltzTraP2, band interpolation and Boltzmann transport, 3 runs (12 atoms, 22 bands): from 6 s (226 irreducible k-points) to 25 s (1,712 irreducible k-points) on 4 vCPUs (AMD EPYC), summing to 40 s.", "BoltzTraP2, band interpolation and Boltzmann transport, 2 runs (12 atoms, 22 bands): 60 s (5,042 irreducible k-points) and 12 min (14,743 irreducible k-points) on 32 vCPUs (Intel Xeon).", "Together these used 20 vCPU-hours."]}}